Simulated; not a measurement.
{"formula": "POF3", "space_group": "P-3m1", "property": "band gap", "method": {"name": "HSE06, without phonons or spin–orbit coupling, but for the values that name the coupling", "program": "dft", "known_error": "In our tests on crystals of molecules or rare-gas atoms, HSE06's gap was 2 to 4.6 eV narrower than our G₀W₀'s and 3.8 narrower than one measured band gap, though 0.3 above one edge of absorption."}, "caution": "The crystal's structure or ground state is in some doubt; see the notes after the results.", "structure": {"cell": {"a": 5.224, "c": 5.894}, "sites": [["P", "2d", "1/3", "2/3", 0.1855], ["O", "2d", "1/3", "2/3", 0.9396], ["F", "6i", 0.1826, 0.8174, 0.3008]], "relaxed_in": "r²SCAN+rVV10", "starting_structure": "a calculated one from the Alexandria database"}, "values": {"band_gap_eV": 8.04, "gap_type": "indirect", "valence_top_at": "K", "conduction_bottom_at": "Γ", "least_direct_gap_eV": 8.17, "least_direct_gap_at": "Γ", "band_gap_with_spin_orbit_eV": 8.04}, "ground_state": {"method": "r²SCAN+rVV10", "program": "dft", "energy_above_hull_meV_per_atom": 0, "band_gap_eV": 6.78, "magnetic_order": "none"}, "notes_on_the_results": {"notes": ["Spin–orbit coupling doesn't change the gap in r²SCAN on this structure, and so is taken not to change HSE06's.", "The remaining notes are on the crystal's structure and ground state.", "Learned potentials relaxed some other structures of this formula and put them higher, and DFT didn't calculate them, so one may still be lower."]}, "run_times": {"this_property": ["HSE06 single point (10 atoms, 48 k-points): 6 s on 16 vCPUs (Intel Xeon).", "r²SCAN single point, 2 runs (10 atoms): 5 s (100 k-points) and 9 s (336 k-points) on 4 vCPUs (Intel Xeon).", "r²SCAN single point with band energies, 2 runs (10 atoms, 100 k-points): 9 s (bands at 16 k-points) and 10 s (bands at 79 k-points) on 4 vCPUs (Intel Xeon).", "r²SCAN+SOC single point with band energies (10 atoms, 100 k-points, with a search for the band edges over many further k-points): 7 s on 16 vCPUs (Intel Xeon).", "Together these used 5.7 vCPU-minutes.", "Of these, the runs added for a study of the band edges with spin–orbit coupling (methods run: r²SCAN, r²SCAN+SOC) used 4.1 vCPU-minutes.", "A calculation may also rest on runs that weren't added for it."]}}